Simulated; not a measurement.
{"material": "amorphous SiO₂/largely crystalline HfO₂ with an oxide layer of 75% Eu and 25% La", "family": "dipole layers between amorphous silica and largely crystalline hafnia", "design": {"dopant": "Eu", "codopant": "La", "share": 25}, "added_cations_1e14_per_cm2": {"Eu": 5.44, "La": 1.81}, "method": "Learned potentials made this structure. NEP89 quenched the two films, and PET-MAD relaxed them, and then, with every mass set to 25 u, melted the middle of the stack at 5000 K, held it at 3200 K for 4.5 ps, cooled it to 1400 K in 9 ps and then to 100 K, and relaxed it. r²SCAN in VASP at 420 eV (PAW, Γ point, dipole correction) then relaxed it for up to 12 steps, towards 0.12 eV/Å. Atoms tagged 0 stayed where the potentials put them, and those tagged 2 moved as one body. A threshold shift is the vacuum step of a blank, which is the same stack with a layer of HfO₂, less this stack's. The learned potential is poor for open 4f shells, so it melted Y in place of Eu, and only the DFT relaxation tells the two apart. There Eu is trivalent, with its 4f electrons held in the core, so their levels are left out of the gap. Our DFT code has no PAW file of Eu, Gd or Yb with 4f in the core, so VASP calculated these cells. The undoped ones are our DFT code's.", "check_against_measurements": "This method missed its check: for six elements, differences between mean shifts were 0.32 V off, where 0.25 was allowed and predicting no change gives 0.44. That supports a large change's direction, and not its size. The other quantities are unchecked. No measured shift was compared for Eu.", "limits": "There is no silicon channel, gate metal or fixed charge, and the layer was put at the interface by hand. The potentials have no explicit long-range electrostatics. PET-MAD's energies favour large dipoles more than r²SCAN's do, so it probably exaggerates differences between layers. The slab's free faces can set its gap. The melt's height is fixed by an assumed volume for each oxide, which the added thickness mostly repeats.", "note": "This is one small glass. Its step scatters from glass to glass by 0.6 to 1.2 V, depending on the layer, so only the mean of many is a prediction. A state's shares are of its weight inside VASP's PAW spheres, and another division would give other shares.", "zero_of_the_shifts": "The blank only adds HfO₂ to HfO₂, which should shift nothing, yet its vacuum step lies 0.26 ± 0.05 V from that of the stack with no layer, for an unknown cause. So the zero of these shifts is unsure by about that much, and those from the blank were mostly more negative than the measured ones.", "threshold_shift_of_all_cells_V": {"mean": -0.453, "standard_error": 0.068, "cells": 128, "mean_from_the_stack_with_no_layer": -0.188}, "r2SCAN": {"vacuum_step_hafnia_less_silica_eV": -0.925, "slab_gap_eV": 4.173, "highest_filled_state_shares": {"O": 0.84, "Si": 0.0, "Hf": 0.07, "Eu": 0.08, "La": 0.0}, "lowest_empty_state_shares": {"O": 0.15, "Si": 0.01, "Hf": 0.08, "Eu": 0.58, "La": 0.18}, "threshold_shift_V": -0.659, "largest_force_left_eV_per_angstrom": 0.426, "dopants": {"Eu": {"effective_coordination_number": 5.47, "oxygen_bond_angstrom": 2.295, "share_of_its_oxygens_on_Si": 0.27, "share_of_its_oxygens_on_Hf": 0.73}, "La": {"effective_coordination_number": 5.5, "oxygen_bond_angstrom": 2.44, "share_of_its_oxygens_on_Si": 0.54, "share_of_its_oxygens_on_Hf": 0.54}}, "Si_O_Si_bridges": 43, "oxygens_on_one_Si": 10, "O_O_bonds": 0}, "structure_from_the_learned_potentials": {"cell_angstrom": [10.5, 10.5, 29.0], "elements": "O O Si O O O O Si O O O Si O O O Si O Si Si O O O O O O O Si O Si Si O O O Si O O Si O Si O Si O O O O Si O O Si O Si O O O O Si O O Si O O Si Si O O Si Si O Si Si O O O Hf O Hf O Hf Hf Hf Hf Hf O O O O O Hf O O O O O O O Hf O Hf O Hf O Hf O O Hf O Hf O Hf O O O Hf O O O O Hf O O O O O Hf O Hf Hf O O O Hf O Hf O O O O Hf O Hf O O O O Eu O La O O Eu Eu Eu O O O O O La O Eu O O Eu O", "tags": "01110110011110011111010011011001010100000110011000001100011110110000110111122212122222121112121122212221112212111122212212121121121111112222212111111111111111111111", "positions_angstrom": [[8.967, 6.445, 8.105], [2.25, 9.87, 12.35], [0.414, 5.78, 13.439], [5.066, 6.617, 9.784], [9.405, 0.626, 7.992], [7.545, 5.642, 12.081], [9.129, 4.867, 10.149], [9.169, 3.607, 6.237], [5.308, 5.463, 5.278], [3.827, 4.225, 14.605], [8.251, 8.082, 13.011], [7.511, 7.268, 11.839], [3.433, 7.797, 11.524], [7.286, 8.563, 7.869], [1.901, 3.538, 7.518], [1.439, 1.914, 10.94], [8.352, 0.717, 10.391], [1.988, 4.289, 8.933], [9.62, 0.124, 9.501], [2.778, 9.52, 9.629], [4.008, 9.13, 7.358], [3.567, 4.727, 9.094], [6.119, 5.39, 7.71], [0.86, 5.498, 8.779], [4.66, 10.2, 11.275], [7.064, 0.892, 12.688], [3.455, 10.267, 8.354], [8.145, 3.042, 11.743], [3.219, 9.392, 11.196], [6.698, 5.622, 6.159], [3.082, 10.198, 5.196], [0.487, 0.781, 10.134], [2.336, 0.606, 7.53], [7.118, 0.601, 14.26], [7.866, 4.524, 5.811], [0.876, 2.055, 12.431], [9.377, 0.523, 6.365], [7.292, 7.122, 5.803], [1.704, 3.716, 5.916], [3.676, 7.601, 5.063], [1.979, 0.696, 5.935], [3.094, 1.689, 10.853], [5.914, 7.562, 12.137], [3.804, 6.419, 7.242], [4.608, 0.813, 8.876], [3.413, 5.365, 13.555], [5.924, 2.005, 10.714], [8.884, 2.026, 5.912], [8.414, 7.812, 8.78], [9.402, 3.874, 7.822], [4.685, 5.792, 8.434], [0.396, 0.261, 5.787], [1.387, 3.334, 10.092], [0.344, 7.407, 13.397], [2.661, 4.949, 5.353], [9.754, 5.168, 8.727], [0.123, 4.007, 5.554], [9.912, 4.839, 12.597], [7.402, 1.654, 11.32], [4.379, 5.486, 12.244], [7.798, 7.487, 10.267], [7.172, 8.71, 6.235], [8.665, 4.566, 11.636], [1.893, 5.245, 13.021], [8.358, 9.813, 5.866], [4.127, 9.036, 5.742], [3.829, 6.07, 5.66], [2.122, 2.226, 5.359], [4.691, 6.809, 11.349], [4.578, 1.128, 10.475], [5.762, 9.239, 5.569], [9.53, 8.978, 9.263], [6.875, 5.4, 15.515], [7.421, 2.961, 18.862], [1.79, 2.017, 18.845], [3.895, 9.332, 22.403], [0.394, 5.451, 23.882], [2.142, 1.496, 23.506], [3.939, 8.306, 18.339], [7.391, 4.088, 22.413], [5.6, 5.686, 19.733], [2.144, 6.748, 23.511], [9.134, 5.498, 21.931], [7.396, 7.896, 23.937], [9.131, 0.248, 21.919], [0.393, 7.894, 23.933], [8.668, 4.346, 18.076], [0.393, 4.085, 22.408], [7.362, 9.499, 20.271], [3.972, 9.516, 20.205], [9.331, 1.977, 18.718], [5.646, 8.218, 22.122], [6.562, 1.849, 15.18], [2.142, 5.497, 21.927], [2.469, 4.378, 18.056], [7.371, 8.228, 18.614], [7.391, 2.643, 23.935], [7.393, 9.334, 22.403], [9.14, 2.972, 22.119], [9.268, 5.708, 19.726], [9.142, 8.218, 22.119], [0.392, 9.333, 22.404], [7.388, 0.201, 23.877], [0.364, 4.313, 20.166], [9.536, 8.705, 14.58], [2.314, 9.658, 18.22], [9.139, 1.497, 23.505], [5.642, 2.971, 22.121], [2.28, 0.337, 19.807], [5.645, 5.5, 21.929], [3.894, 4.321, 20.249], [0.32, 7.825, 16.01], [0.328, 3.286, 18.071], [4.004, 2.261, 16.695], [3.895, 0.198, 23.876], [2.145, 2.968, 22.116], [0.394, 2.641, 23.928], [9.043, 0.324, 19.815], [5.64, 0.248, 21.917], [3.894, 7.893, 23.933], [7.33, 4.309, 20.314], [2.144, 8.218, 22.119], [2.361, 7.039, 17.924], [5.645, 6.747, 23.515], [7.381, 1.536, 20.304], [3.825, 2.968, 18.562], [5.641, 1.494, 23.506], [7.358, 6.792, 20.041], [5.618, 4.178, 18.206], [0.385, 0.201, 23.876], [5.715, 0.395, 19.846], [8.96, 7.055, 18.186], [2.108, 5.729, 19.683], [6.046, 1.63, 18.165], [0.575, 10.111, 14.676], [0.397, 9.968, 20.177], [7.39, 5.451, 23.893], [9.142, 6.748, 23.515], [3.89, 2.64, 23.935], [3.893, 4.085, 22.41], [2.14, 0.246, 21.923], [4.114, 8.854, 16.266], [3.893, 5.45, 23.885], [3.891, 6.826, 19.877], [0.038, 1.632, 14.363], [0.287, 5.342, 17.697], [5.971, 7.524, 14.985], [0.368, 2.748, 16.205], [8.928, 9.616, 18.248], [1.888, 5.647, 16.29], [5.144, 0.389, 16.473], [5.551, 3.708, 15.791], [8.087, 7.954, 15.795], [3.448, 6.694, 14.534], [8.67, 0.234, 14.58], [0.122, 5.314, 14.963], [0.449, 6.93, 19.938], [2.35, 8.814, 14.334], [5.726, 9.604, 18.233], [8.942, 5.85, 16.343], [6.1, 9.915, 14.691], [5.711, 7.061, 18.043], [0.39, 8.358, 18.159], [4.026, 1.522, 19.945]]}, "structure_after_r2SCAN": {"cell_angstrom": [10.5, 10.5, 29.0], "elements": "O O Si O O O O Si O O O Si O O O Si O Si Si O O O O O O O Si O Si Si O O O Si O O Si O Si O Si O O O O Si O O Si O Si O O O O Si O O Si O O Si Si O O Si Si O Si Si O O O Hf O Hf O Hf Hf Hf Hf Hf O O O O O Hf O O O O O O O Hf O Hf O Hf O Hf O O Hf O Hf O Hf O O O Hf O O O O Hf O O O O O Hf O Hf Hf O O O Hf O Hf O O O O Hf O Hf O O O O Eu O La O O Eu Eu Eu O O O O O La O Eu O O Eu O", "tags": "01110110011110011111010011011001010100000110011000001100011110110000110111122212122222121112121122212221112212111122212212121121121111112222212111111111111111111111", "positions_angstrom": [[8.967, 6.445, 8.105], [2.308, 9.757, 12.5], [0.688, 5.321, 13.211], [5.084, 6.723, 9.696], [9.405, 0.626, 7.992], [7.55, 5.458, 12.015], [9.053, 4.774, 10.081], [9.169, 3.607, 6.237], [5.308, 5.463, 5.278], [4.147, 3.522, 13.969], [8.444, 7.697, 13.038], [7.61, 7.086, 11.816], [3.528, 7.747, 11.59], [7.286, 8.563, 7.869], [1.901, 3.538, 7.518], [1.474, 1.869, 10.857], [8.402, 0.615, 10.345], [1.994, 4.293, 8.926], [9.67, 0.07, 9.465], [2.812, 9.51, 9.673], [4.008, 9.13, 7.358], [3.571, 4.743, 9.104], [6.119, 5.39, 7.71], [0.86, 5.498, 8.779], [4.674, 10.152, 11.304], [7.277, 0.614, 12.656], [3.455, 10.267, 8.354], [8.173, 2.886, 11.74], [3.233, 9.357, 11.258], [6.698, 5.622, 6.159], [3.082, 10.198, 5.196], [0.551, 0.712, 10.066], [2.336, 0.606, 7.53], [7.523, 0.088, 14.141], [7.866, 4.524, 5.811], [0.921, 1.958, 12.344], [9.377, 0.523, 6.365], [7.292, 7.122, 5.803], [1.704, 3.716, 5.916], [3.676, 7.601, 5.063], [1.979, 0.696, 5.935], [3.125, 1.651, 10.843], [6.024, 7.452, 12.115], [3.804, 6.419, 7.242], [4.608, 0.813, 8.876], [3.655, 4.838, 13.183], [5.972, 1.877, 10.804], [8.884, 2.026, 5.912], [8.414, 7.812, 8.78], [9.402, 3.874, 7.822], [4.685, 5.792, 8.434], [0.396, 0.261, 5.787], [1.402, 3.292, 10.042], [0.582, 6.95, 13.293], [2.661, 4.949, 5.353], [9.754, 5.168, 8.727], [0.123, 4.007, 5.554], [9.998, 4.655, 12.4], [7.47, 1.489, 11.329], [4.571, 5.319, 11.932], [7.86, 7.445, 10.272], [7.172, 8.71, 6.235], [8.681, 4.394, 11.569], [2.133, 4.87, 12.601], [8.358, 9.813, 5.866], [4.127, 9.036, 5.742], [3.829, 6.07, 5.66], [2.122, 2.226, 5.359], [4.791, 6.776, 11.278], [4.607, 1.073, 10.489], [5.762, 9.239, 5.569], [9.572, 8.936, 9.22], [7.224, 4.806, 15.214], [7.817, 2.186, 18.52], [2.2, 1.207, 18.582], [4.332, 8.506, 22.075], [0.83, 4.624, 23.555], [2.579, 0.669, 23.178], [4.359, 7.498, 18.058], [7.827, 3.262, 22.085], [6.035, 4.916, 19.419], [2.58, 5.921, 23.183], [9.57, 4.672, 21.603], [7.832, 7.07, 23.61], [9.568, -0.579, 21.592], [0.83, 7.067, 23.606], [9.078, 3.585, 17.787], [0.829, 3.258, 22.08], [7.797, 8.698, 19.931], [4.399, 8.688, 19.904], [9.742, 1.203, 18.385], [6.083, 7.391, 21.794], [7.034, 1.251, 15.191], [2.579, 4.671, 21.6], [2.888, 3.555, 17.902], [7.804, 7.476, 18.204], [7.827, 1.817, 23.607], [7.829, 8.508, 22.075], [9.576, 2.145, 21.791], [9.684, 4.918, 19.432], [9.579, 7.391, 21.791], [0.828, 8.507, 22.076], [7.824, -0.625, 23.549], [0.777, 3.477, 19.891], [9.788, 8.148, 14.603], [2.82, 8.919, 17.889], [9.575, 0.671, 23.177], [6.078, 2.145, 21.794], [2.706, -0.459, 19.51], [6.081, 4.674, 21.601], [4.381, 3.506, 19.966], [0.443, 7.011, 15.822], [0.768, 2.516, 17.913], [4.306, 1.688, 16.373], [4.331, -0.628, 23.548], [2.581, 2.142, 21.788], [0.83, 1.815, 23.6], [9.459, -0.456, 19.492], [6.077, -0.578, 21.59], [4.33, 7.066, 23.605], [7.759, 3.483, 19.991], [2.58, 7.392, 21.791], [2.811, 6.231, 17.601], [6.081, 5.921, 23.188], [7.801, 0.73, 19.92], [4.297, 2.184, 18.341], [6.078, 0.668, 23.178], [7.747, 5.995, 19.666], [6.042, 3.457, 17.886], [0.822, -0.626, 23.548], [6.122, -0.412, 19.552], [9.416, 6.301, 17.98], [2.529, 4.948, 19.398], [6.25, 0.95, 17.984], [0.901, 9.385, 14.89], [0.823, 9.173, 19.85], [7.826, 4.625, 23.565], [9.578, 5.922, 23.187], [4.326, 1.814, 23.607], [4.33, 3.258, 22.082], [2.577, -0.581, 21.595], [4.472, 8.113, 15.944], [4.33, 4.624, 23.557], [4.318, 6.02, 19.574], [0.614, 0.963, 14.226], [0.727, 4.585, 17.547], [6.286, 6.914, 14.836], [1.026, 2.246, 15.983], [9.34, 8.894, 17.914], [2.316, 4.598, 16.0], [5.39, -0.276, 16.219], [5.86, 3.104, 15.391], [8.294, 7.4, 15.857], [3.69, 5.962, 14.393], [9.089, -0.284, 14.35], [0.538, 4.616, 14.659], [0.889, 6.108, 19.72], [2.608, 8.119, 14.238], [6.123, 8.86, 17.909], [9.34, 5.139, 16.072], [6.526, 9.364, 14.496], [6.094, 6.318, 17.697], [0.847, 7.569, 17.93], [4.414, 0.698, 19.699]]}, "run_times": ["melt and quench of 2 cells with the learned potential PET-MAD, 64 runs (164 atoms): 1,841 to 7,386 s each on 4 vCPUs (AMD EPYC, Intel Xeon).", "r²SCAN relaxation in VASP, 128 runs (164 atoms): 1,684 to 7,032 s each on 16 vCPUs (AMD EPYC, Intel Xeon).", "HSE06 single point in VASP, 4 runs (164 atoms): 1,469 to 5,395 s each on 16 vCPUs (AMD EPYC, Intel Xeon)."]}